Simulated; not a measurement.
{"formula": "Hf6PdCu", "space_group": "I4/mmm", "property": "relaxed structure and formation energy", "method": {"name": "r²SCAN", "program": "dft", "known_error": "On alloys and other crystals with few anions or none in our tests, it missed measured formation enthalpies by 0.05 eV per atom and volumes by 1.5% on average. Its competing phases and elements may have used any of our builds. Put on one zero, their energies agreed within 0.13 meV per atom in nine of ten, but about one magnetic run in fifty ended in another state."}, "notes": ["A learned potential took the relaxation's first steps, and DFT finished it. No distortion of lower symmetry was looked for, except any that an order of spins or orbitals brings, so the crystal may be unstable against one.", "The values with spin–orbit coupling rest on a further run, with no atom moved. All the others leave it out.", "The hull is built from a list of measured and predicted phases of these elements, in the same method. Most of those were relaxed by a learned potential and then loosely by DFT, which in a few left the potential's cell as it was.", "In our tests the cohesive energies of 22 transition metals missed by 0.4 eV per atom on average, and a compound carries its elements' errors in proportion.", "The states at the Fermi level are averaged over about 0.1 eV.", "A label such as Hf1 counts that element's sites, in the structure's order.", "The formation energy is relative to hcp Hf, fcc Pd (ferromagnetic in r²SCAN, unlike the real metal; the moments lower that metal by about 10 meV per Pd atom) and fcc Cu.", "Our list of phases has no other structure of this formula, so none was compared."], "values": {"formation_energy_eV_per_atom": -0.209, "energy_above_hull_meV_per_atom": 42, "cohesive_energy_eV_per_atom": 5.98, "band_gap_eV": 0.0, "states_at_fermi_level_per_eV_per_atom": 0.75, "unenhanced_sommerfeld_coefficient_mJ_per_K2_per_mol_of_atoms": 1.77, "density_g_per_cm3": 13.05, "volume_Å3_per_atom": 19.74, "magnetic_order": "none", "formation_energy_with_spin_orbit_eV_per_atom": -0.21, "band_gap_with_spin_orbit_eV": 0.0, "states_at_fermi_level_with_spin_orbit_per_eV_per_atom": 0.81, "dimensions_of_bonding": 3, "is_polar": false, "nearest_neighbours_Å": {"Hf–Cu": 2.86, "Hf–Pd": 2.86, "Hf–Hf": 3.1}, "neighbours": {"Hf1": "12 Hf (4 at 3.10, 4 at 3.13 and 4 at 3.16 Å) [cuboctahedron]", "Hf2": "2 Pd at 2.86 Å, 2 Cu at 2.86 Å and 9 Hf (8 at 3.10 to 3.16 and 1 at 3.56 Å)", "Pd": "8 Hf at 2.86 Å and 4 Cu at 3.16 Å [distorted cuboctahedron]", "Cu": "8 Hf at 2.86 Å and 4 Pd at 3.16 Å [distorted cuboctahedron]"}, "lowest_mixture_of_other_formulas": [{"formula": "Hf2Cu", "space_group": "I4/mmm", "share_of_atoms": 0.375, "formation_energy_eV_per_atom": -0.153, "structure_is_from": "the Materials Project"}, {"formula": "Hf2Pd", "space_group": "I4/mmm", "share_of_atoms": 0.375, "formation_energy_eV_per_atom": -0.514, "structure_is_from": "the Materials Project"}, {"formula": "Hf", "share_of_atoms": 0.25}], "energy_above_that_mixture_meV_per_atom": 42}, "structure": {"cell": {"a": 4.471, "c": 15.804}, "sites": [["Hf", "4e", 0, 0, 0.251], ["Hf", "8g", 0, 0.5, 0.1127], ["Pd", "2a", 0, 0, 0], ["Cu", "2b", 0, 0, 0.5]], "relaxed_in": "r²SCAN", "before_relaxation": {"source": "a calculated one from the Alexandria database", "space_group": "I4/mmm", "cell": {"a": 4.475, "c": 15.957}, "sites": [["Hf", "4e", 0, 0, 0.2509], ["Hf", "8g", 0, 0.5, 0.1133], ["Pd", "2a", 0, 0, 0], ["Cu", "2b", 0, 0, 0.5]]}}, "notes_on_the_results": {"notes": ["No lower state came from starting with parallel or opposed spins. The first, coarse run had moments, which died in the relaxation."]}, "run_times": {"relaxation_and_ground_state": ["The learned potential PET-MAD, first guess at the structure, which DFT may not use (8 atoms): 12 s on 4 vCPUs (Intel Xeon).", "r²SCAN single point, 12 runs: from 9 s (8 atoms, 243 k-points, light settings) to 51 s (16 atoms, 128 k-points, spin-polarised, light settings) on 4 vCPUs, summing to 4.7 min.", "r²SCAN relaxation, 2 runs (8 atoms, 243 k-points, spin-polarised, 5 steps): 12 to 14 s each on 16 vCPUs (AMD EPYC).", "r²SCAN single point with band energies (8 atoms, 400 k-points, bands at 172 k-points): 12 s on 16 vCPUs (Intel Xeon).", "r²SCAN single point with density of states (8 atoms, 147 k-points, 1,176-point k-mesh for the density of states): 21 s on 4 vCPUs (AMD EPYC).", "r²SCAN+SOC single point with density of states (8 atoms, 147 k-points, 1,176-point k-mesh for the density of states): 31 s on 16 vCPUs (AMD EPYC).", "Together these used 39 vCPU-minutes."]}}